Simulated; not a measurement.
{"formula": "Na4CaSi2Te6", "space_group": "C2", "property": "refractive index and optical absorption", "method": {"name": "r²SCAN+rVV10 by independent particles, moved to HSE06's gap, without excitons, local fields, phonons or spin–orbit coupling", "program": "dft", "known_error": "In our tests on 54 crystals with direct gaps over 1.2 eV, it missed the refractive index measured below the gap by 3% on average, while Abbe numbers were about a quarter too high, and absorption near the edge was often only half the measured."}, "notes": ["If p, d or f levels of Te form a band edge, spin–orbit coupling mixes them, which can brighten a weak or forbidden transition, though not one that parity forbids.", "The onsets share the error of HSE06's gap. In our tests on 150 semiconductors to which it gave 1 to 4 eV, HSE06 missed the measured gap by 0.3 eV on average, and was up to about 1 eV too narrow in ionic ones.", "Coordinates of k are in the reciprocal axes of the conventional cell.", "The remaining notes are on the crystal's structure and ground state.", "The gap in r²SCAN+rVV10 is typically 20 to 30% too narrow, by our tests.", "With spin–orbit coupling a gap in r²SCAN+rVV10 is usually too narrow, so it needn't be nearer the real one than the gap without."], "caution": "Some of these results are doubtful; see the notes after them.", "values": {"refractive_index_at_long_wavelengths": 2.45, "electronic_permittivity": 6.02, "refractive_index_at_589_nm": 2.66, "refractive_index_at_589_nm_by_polarisation": {"perpendicular to the ab plane": 2.49, "along a": 2.74, "along b": 2.74}, "birefringence_at_long_wavelengths": 0.199, "birefringence_at_589_nm": 0.253, "abbe_number": null, "onset_of_direct_absorption_at_1_per_μm_eV": 2.99, "onset_above_band_gap_eV": 0.31, "onset_of_direct_absorption_at_10_per_μm_eV": 3.29, "direct_absorption_at_589_nm_per_μm": 0, "efficiency_of_an_ideal_solar_cell_0.5_μm_thick_by_direct_absorption_percent": 4.6}, "structure": {"cell": {"a": 7.537, "b": 13.039, "c": 8.341, "beta": 107.5}, "sites": [["Na", "2a", 0, 0, 0], ["Na", "2a", 0, 0.3266, 0], ["Na", "2a", 0, 0.6615, 0], ["Na", "2b", 0, 0.1628, 0.5], ["Ca", "2b", 0, 0.4954, 0.5], ["Si", "4c", 0.0484, 0.8295, 0.6473], ["Te", "4c", 0.2343, 0.6684, 0.7419], ["Te", "4c", 0.2375, 0.8326, 0.2577], ["Te", "4c", 0.2444, 0.9868, 0.7426]], "relaxed_in": "r²SCAN+rVV10", "starting_structure": "a guess, made by putting other elements into another crystal's structure, and relaxing or resizing it with learned potentials"}, "ground_state": {"method": "r²SCAN+rVV10", "program": "dft", "energy_above_hull_meV_per_atom": 0, "magnetic_order": "none"}, "notes_on_the_results": {"notes": ["Every transition is moved up by 0.41 eV, which makes the least direct gap 2.73 eV, as in HSE06. The band gap in HSE06 is 2.68 eV, and without phonons nothing is absorbed between the two.", "The transition across r²SCAN+rVV10's least direct gap, at a point near k = (0.35, 1, −0.01), is forbidden or nearly so: its Kane energy 2|p|²/m is under 0.01 eV. The first transition at that point whose mean Kane energy is 1 eV or more lies 1.10 eV higher.", "The polarisations' onsets lie close together: their spread, from where one reaches 1 per μm to where all do, is 0.06 eV.", "Up to 10 eV, the mean ε₂, smoothed by 0.1 eV, has peaks of 9.7 at 4.3 eV and 9.7 at 6.2 eV.", "The mean index rises by 0.1931 from 656 to 486 nm, for an Abbe number of 8.6, which doesn't count, since the crystal absorbs at or near those wavelengths.", "Sunlight (AM1.5G) offers 4.1 mA/cm² above the band gap of 2.68 eV, of which a film 500 nm thick on a mirror, with no reflection at its front, absorbs 2.1. With only the radiative loss of a perfect absorber with that gap, a film's efficiency would be 4.6%.", "Spin–orbit coupling, which is left out, narrows the least direct gap by 0.12 eV, and may move the onsets by as much."]}, "run_times": {"this_property": ["HSE06 single point with band energies (13 atoms, 3×3×3 k-mesh, bands at 7 k-points): 90 s on 16 vCPUs (Intel Xeon).", "r²SCAN+rVV10 single point with independent-particle optics (13 atoms, 45 k-points, 149 bands, k·p interpolation between the k-points): 3.2 min on 4 vCPUs (Intel Xeon).", "r²SCAN+rVV10 single point with independent-particle optics (13 atoms, 45 k-points, 1 k-point for the optics, 30 empty bands): 1.8 min on 4 vCPUs (Intel Xeon).", "Together these used 44 vCPU-minutes."]}}